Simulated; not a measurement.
{"material": "Hf0.5Zr0.5O2 with Al on 12.5% of the cation sites and Mo on 6.25% of the cation sites, stress-free", "series": ["Hf0.5Zr0.5O2 with 2n Al on cation sites and n Mo on cation sites, in a cell of 32 formula units, stress-free: the number n changes", "Fluorite oxides with 4 Al on cation sites and 2 Mo on cation sites, in a cell of 32 formula units, stress-free: the host changes", "Hf0.5Zr0.5O2 with 4 X on cation sites and 2 Mo on cation sites, in a cell of 32 formula units, stress-free: the element X changes"], "method": "Plane-wave PAW DFT in our DFT code, with static nuclei, in a neutral periodic cell of 32 formula units, Hf13Zr13Al4Mo2O64. Structures were searched with the learned potential PET-MAD, which also proposed the steps, and relaxed on r²SCAN+rVV10's forces at the k-point (¼, ¼, ¼). Values in r²SCAN, PBEsol and LDA are each relaxed again in that functional, on its own lattice, and HSE06's are single points on the r²SCAN+rVV10 structures. Energies, gaps and charges are taken on four k-points that include Γ, after a search for lower electronic states, which also tries spin in the main method, and in the others if the gap is narrow. A gap is between the last filled and the first empty level there, a defect's included. The smooth cutoff is centred at 570 eV, or 510 eV in HSE06. The cell's edges are free and its angles held, but for the monoclinic phase's own. The polar phase's long axis is a, its polar and spacer layers alternate along b, and its polar axis is c. Space groups are those of the pure oxides. Each phase was tested for a plateau by relaxing its atoms further, towards 0.001 eV/Å, and then its cell if they moved, and any fall of over 0.5 meV per formula unit was kept. The cations are in one fixed quasi-random arrangement. Coordinations are Hoppe's effective ones, with their weighted bond lengths. The search for the tetragonal phase leans against forms in which Hf and Zr lose their eighth bond, and of two searches for a sevenfold phase, one that keeps it whole is preferred to one that half collapses. Two cells' levels are lined up by the mean electrostatic potential at their O atoms. There is no vibrational, surface or interface energy.", "known_errors": ["The checks against measurements give mean differences, for r²SCAN+rVV10 unless another method is named. Our marks were set beforehand. A value's is in brackets, and changes between compositions or stresses have to be within 50% of their size, with 80% going the right way.", "The polar phase's lattice constants, against measured ones of HfO2 with Ce, Y or Zr and of ZrO2: 0.6% off on 16 values (mark 1%). This met our marks.", "The HSE06 gap, against a film of Hf0.5Zr0.5O2: 6% too high on 1 value (mark 10%). This met our marks.", "The tetragonal phase's energy over the monoclinic's at 0 K, against the heats of that change in hot HfO2 and ZrO2: 28% too high on 2 values (mark 30%); the change is 98% off. This missed our marks.", "Whether the dopants with which one lab found a high remanent polarisation (Y, La, Sr, Ba, Nd, Sm and Er) favour polar over monoclinic HfO2, at 6.25%, more than those with a low one (Al, Ga, In, Mg, Co and Ni): 42 of 42 pairs go the right way. This met our marks. The order within either group wasn't tested.", "Which way HfO2's phases move with more Y, Sr, Ba, Mg or Ce, against experiment: 5 of 6 go the right way. This met our marks. The wrong one is Mg's.", "Other dopants weren't checked, nor the effects of vacancies or strain.", "VASP's r²SCAN+rVV10 differs by 6% on 23 energies (of 36 meV per formula unit on average).", "In undoped crystals, on 33 energies (of 47 meV per formula unit on average), the differences from the RPA are 6% for r²SCAN+rVV10, 33% for r²SCAN, 13% for PBEsol, 35% for LDA and 50% for HSE06.", "A doped cell's stress-free phases are searched twice, the second time harder. So a lower form may remain.", "Another quasi-random arrangement of the dopants changed 84 energies between phases by 24% on average, and 28 meV per formula unit at most."], "doubts": ["Some of these results are doubtful; see the notes after them."], "energy_over_the_polar_phase_meV_per_formula_unit": {"monoclinic (P2₁/c)": {"methods_agree_on_the_sign": "yes"}, "antipolar orthorhombic (Pbca)": {"methods_agree_on_the_sign": "yes"}, "tetragonal (P4₂/nmc)": {"methods_agree_on_the_sign": "yes"}, "non-polar orthorhombic (Pbcn)": {"methods_agree_on_the_sign": "no among these, but there is no value in LDA"}}, "lowest_of_these": {"r²SCAN+rVV10": "monoclinic", "r²SCAN": "monoclinic", "PBEsol": "monoclinic", "LDA": "monoclinic", "HSE06": "monoclinic"}, "r²SCAN+rVV10_over_the_polar_phase_in_two_other_quasi_random_arrangements_searched_once_meV_per_formula_unit": ["no polar phase was found", "no polar phase was found"], "changes": {"from": "Hf0.5Zr0.5O2, stress-free", "the monoclinic (P2₁/c) phase's energy over the polar phase's, in meV per formula unit": {"methods_agree_on_the_sign": "yes"}, "the antipolar orthorhombic (Pbca) phase's energy over the polar phase's, in meV per formula unit": {"methods_agree_on_the_sign": "yes"}, "the tetragonal (P4₂/nmc) phase's energy over the polar phase's, in meV per formula unit": {"methods_agree_on_the_sign": "yes"}, "the non-polar orthorhombic (Pbcn) phase's energy over the polar phase's, in meV per formula unit": {"methods_agree_on_the_sign": "yes among these, but there is no value in LDA"}, "the polar phase's gap, in eV": {"r²SCAN+rVV10": -2.46, "r²SCAN": -2.39, "PBEsol": -2.18, "LDA": -2.27, "HSE06": -2.62, "methods_agree_on_the_sign": "yes"}, "the polar phase's last filled and first empty levels, in eV": {"HSE06": [0.19, -2.43]}}, "phases": {"polar orthorhombic (Pca2₁)": {"search": "PET-MAD relaxed 51 starts, of which 49 kept this phase, and r²SCAN+rVV10 refined 4.", "r²SCAN+rVV10": {"a_b_c_A": [5.276, 4.989, 5.03], "volume_per_cation_site_A3": 33.09, "by_element": {"Al": {"coordination": 5.0, "bond_A": 1.92, "bader_charge_e": 2.59}, "Hf": {"coordination": 6.3, "bond_A": 2.11, "bader_charge_e": 2.73}, "Zr": {"coordination": 6.4, "bond_A": 2.13, "bader_charge_e": 2.69}, "Mo": {"coordination": 4.7, "bond_A": 1.859, "bader_charge_e": 2.85}, "O": {"coordination": 2.9, "bond_A": 2.064, "bader_charge_e": -1.35}}, "mean_anion_shifts_from_fluorite_A": {"tetragonal_along_a": 0.4, "polar_along_c": 0.188, "antipolar_along_c": 0.266}, "rms_shift_from_the_pure_phase_A": 0.22}, "r²SCAN": {"a_b_c_A": [5.313, 4.999, 5.046]}, "PBEsol": {"a_b_c_A": [5.261, 4.986, 5.023]}, "LDA": {"a_b_c_A": [5.195, 4.945, 4.978]}, "gap_eV": {"r²SCAN+rVV10": 2.12, "r²SCAN": 2.19, "PBEsol": 1.85, "LDA": 1.78, "HSE06": 3.1}}, "monoclinic (P2₁/c)": {"search": "PET-MAD relaxed 51 starts, of which 51 kept this phase, and r²SCAN+rVV10 refined 5.", "r²SCAN+rVV10": {"a_b_c_A": [5.32, 5.071, 5.088], "angles_deg": [90.0, 90.0, 98.5], "volume_per_cation_site_A3": 33.94, "by_element": {"Al": {"coordination": 4.9, "bond_A": 1.898, "bader_charge_e": 2.59}, "Hf": {"coordination": 6.4, "bond_A": 2.115, "bader_charge_e": 2.72}, "Zr": {"coordination": 6.4, "bond_A": 2.121, "bader_charge_e": 2.68}, "Mo": {"coordination": 5.0, "bond_A": 1.895, "bader_charge_e": 2.84}, "O": {"coordination": 3.0, "bond_A": 2.068, "bader_charge_e": -1.35}}}, "r²SCAN": {"a_b_c_A": [5.338, 5.085, 5.1], "angles_deg": [90.0, 90.0, 98.6]}, "PBEsol": {"a_b_c_A": [5.298, 5.066, 5.103], "angles_deg": [90.0, 90.0, 99.0]}, "LDA": {"a_b_c_A": [5.238, 5.021, 5.072], "angles_deg": [90.0, 90.0, 99.0]}, "gap_eV": {"r²SCAN+rVV10": 2.25, "r²SCAN": 2.29, "PBEsol": 1.92, "LDA": 1.86, "HSE06": 3.22}, "last_filled_and_first_empty_levels'_shifts_from_the_polar_phase_eV": {"HSE06": [0.05, 0.17]}}, "antipolar orthorhombic (Pbca)": {"search": "PET-MAD relaxed 51 starts, of which 51 kept this phase, and r²SCAN+rVV10 refined 2.", "r²SCAN+rVV10": {"a_b_c_A": [5.189, 4.966, 5.02], "volume_per_cation_site_A3": 32.34, "by_element": {"Al": {"coordination": 5.2, "bond_A": 1.955, "bader_charge_e": 2.59}, "Hf": {"coordination": 6.8, "bond_A": 2.129, "bader_charge_e": 2.73}, "Zr": {"coordination": 6.7, "bond_A": 2.138, "bader_charge_e": 2.68}, "Mo": {"coordination": 5.5, "bond_A": 1.921, "bader_charge_e": 2.84}, "O": {"coordination": 3.2, "bond_A": 2.087, "bader_charge_e": -1.35}}}, "r²SCAN": {"a_b_c_A": [5.2, 4.985, 5.036]}, "PBEsol": {"a_b_c_A": [5.183, 4.963, 5.014]}, "LDA": {"a_b_c_A": [5.141, 4.92, 4.971]}, "gap_eV": {"r²SCAN+rVV10": 2.16, "PBEsol": 1.88, "LDA": 1.83, "HSE06": 3.15}, "last_filled_and_first_empty_levels'_shifts_from_the_polar_phase_eV": {"HSE06": [0.04, 0.09]}}, "tetragonal (P4₂/nmc)": {"search": "PET-MAD relaxed 51 starts, of which 51 kept this phase, and r²SCAN+rVV10 refined 7.", "r²SCAN+rVV10": {"a_b_c_A": [5.215, 5.02, 5.035], "volume_per_cation_site_A3": 32.95, "by_element": {"Al": {"coordination": 4.5, "bond_A": 1.851, "bader_charge_e": 2.59}, "Hf": {"coordination": 6.4, "bond_A": 2.123, "bader_charge_e": 2.73}, "Zr": {"coordination": 6.3, "bond_A": 2.131, "bader_charge_e": 2.69}, "Mo": {"coordination": 4.9, "bond_A": 1.871, "bader_charge_e": 2.85}, "O": {"coordination": 2.9, "bond_A": 2.055, "bader_charge_e": -1.35}}, "rms_shift_from_the_pure_phase_A": 0.33, "share_of_Hf_and_Zr_with_eight_bonds_of_those_that_vacancies_allow": 0.46}, "r²SCAN": {"a_b_c_A": [5.242, 5.032, 5.049]}, "PBEsol": {"a_b_c_A": [5.204, 5.019, 5.033]}, "LDA": {"a_b_c_A": [5.141, 4.979, 4.991]}, "gap_eV": {"r²SCAN+rVV10": 2.52, "r²SCAN": 2.52, "PBEsol": 2.24, "LDA": 2.23, "HSE06": 3.51}, "last_filled_and_first_empty_levels'_shifts_from_the_polar_phase_eV": {"HSE06": [-0.15, 0.27]}}, "non-polar orthorhombic (Pbcn)": {"search": "PET-MAD relaxed 51 starts, of which 51 kept this phase, and r²SCAN+rVV10 refined 2.", "r²SCAN+rVV10": {"a_b_c_A": [5.596, 4.892, 5.115], "volume_per_cation_site_A3": 35.0, "by_element": {"Al": {"coordination": 5.4, "bond_A": 1.934, "bader_charge_e": 2.6}, "Hf": {"coordination": 5.7, "bond_A": 2.071, "bader_charge_e": 2.73}, "Zr": {"coordination": 5.7, "bond_A": 2.089, "bader_charge_e": 2.69}, "Mo": {"coordination": 5.1, "bond_A": 1.871, "bader_charge_e": 2.88}, "O": {"coordination": 2.7, "bond_A": 2.035, "bader_charge_e": -1.35}}}, "r²SCAN": {"a_b_c_A": [5.665, 4.878, 5.145]}, "PBEsol": {"a_b_c_A": [5.621, 4.88, 5.12]}, "gap_eV": {"r²SCAN+rVV10": 2.22, "r²SCAN": 2.26, "PBEsol": 2.0, "HSE06": 3.2}, "last_filled_and_first_empty_levels'_shifts_from_the_polar_phase_eV": {"HSE06": [-0.1, 0.01]}}}, "r²SCAN+rVV10_structure_of_the_polar_phase": {"cell_A": [[10.551, 0.0, 0.0], [0.0, 9.977, 0.0], [0.0, 0.0, 10.06]], "fractional_positions": {"Al": "0.0248 0.9949 0.0028; 0.5362 0.5063 0.5118; 0.4817 0.7610 0.7674; 0.7232 0.5012 0.2688", "Hf": "0.0130 0.0065 0.4993; 0.9845 0.2366 0.7539; 0.0036 0.5061 0.5019; 0.9848 0.7502 0.2502; 0.2606 0.2335 0.5055; 0.2686 0.7331 0.4970; 0.4841 0.2452 0.7493; 0.5247 0.5186 0.9802; 0.4905 0.7388 0.2438; 0.7330 0.0044 0.7532; 0.7663 0.2493 0.9995; 0.7656 0.2459 0.5020; 0.7704 0.7419 0.0004", "Zr": "0.9771 0.2416 0.2430; 0.0182 0.5145 0.9904; 0.9822 0.7505 0.7495; 0.2312 0.0069 0.2502; 0.2367 0.9975 0.7563; 0.2588 0.2482 0.9944; 0.2425 0.5116 0.7326; 0.2752 0.7439 0.9886; 0.5153 0.0127 0.0030; 0.5106 0.9914 0.5094; 0.7388 0.0068 0.2410; 0.7340 0.5134 0.7401; 0.7561 0.7374 0.4902", "Mo": "0.2162 0.5019 0.2556; 0.4917 0.2485 0.2686", "O": "0.1484 0.1581 0.1368; 0.1082 0.1449 0.3814; 0.1386 0.1391 0.6317; 0.0993 0.1317 0.8869; 0.0638 0.4168 0.1789; 0.1831 0.4074 0.4149; 0.0707 0.4038 0.6676; 0.1840 0.4106 0.9152; 0.1608 0.6336 0.1290; 0.0980 0.6331 0.3724; 0.1333 0.6435 0.6187; 0.1212 0.6491 0.8711; 0.0670 0.9121 0.1646; 0.1751 0.8989 0.4158; 0.0747 0.9055 0.6684; 0.1761 0.9068 0.9285; 0.4027 0.1452 0.1402; 0.3610 0.1089 0.3791; 0.3853 0.1037 0.6288; 0.3568 0.1120 0.8833; 0.3093 0.3795 0.1739; 0.4321 0.3455 0.4109; 0.3166 0.3353 0.6726; 0.4293 0.3526 0.9206; 0.4138 0.6309 0.0949; 0.3317 0.6177 0.3262; 0.3804 0.5781 0.5730; 0.3791 0.6189 0.8433; 0.3283 0.8620 0.1577; 0.4260 0.8364 0.4157; 0.3273 0.8297 0.6709; 0.4279 0.8576 0.9087; 0.6443 0.1435 0.1240; 0.6026 0.1456 0.3681; 0.6371 0.1346 0.6202; 0.6044 0.1448 0.8746; 0.5521 0.3835 0.1754; 0.6736 0.4021 0.4199; 0.5678 0.4011 0.6628; 0.6811 0.4098 0.9147; 0.6610 0.6115 0.1238; 0.5922 0.6217 0.3684; 0.6349 0.6299 0.6094; 0.6145 0.6618 0.8630; 0.5726 0.9031 0.1705; 0.6739 0.9069 0.4186; 0.5673 0.8919 0.6782; 0.6812 0.9140 0.9330; 0.8984 0.1059 0.1068; 0.8574 0.1100 0.3690; 0.8894 0.1069 0.6202; 0.8446 0.1296 0.8589; 0.8104 0.3574 0.1795; 0.9306 0.3404 0.4242; 0.8231 0.3480 0.6683; 0.9338 0.3481 0.9261; 0.9155 0.6349 0.1059; 0.8456 0.6031 0.3573; 0.8837 0.6118 0.6172; 0.8653 0.6118 0.8679; 0.8163 0.8404 0.1773; 0.9251 0.8438 0.4234; 0.8169 0.8435 0.6697; 0.9294 0.8639 0.9195"}}, "notes_on_the_results": {"doubts": ["The cell that is listed as tetragonal is so only on average. It has distorted with the cell's own period, and only 46% of the Hf and Zr that could have eight bonds keep them. An undistorted tetragonal phase would lie higher.", "In LDA, the Pbcn phase relaxed to a structure nearer to the polar phase. It ended 0.23 Å rms from the pure polar phase, with 0 atoms over 0.7 Å from its sites, and 27% of the way to the Pbcn phase."]}, "run_times": ["one phase's search with PET-MAD, and its r²SCAN+rVV10 relaxations in our DFT code, 20 runs (96 atoms): 172 to 772 s each on 8 vCPUs (AMD EPYC, AMD EPYC 9755, Intel Xeon).", "tighter r²SCAN+rVV10 relaxations of the phases in our DFT code, 11 runs (96 atoms): 64 to 112 s each on 8 vCPUs (AMD EPYC 9755).", "r²SCAN+rVV10 single points in our DFT code, with a search for lower electronic states and Bader charges (96 atoms): 2,080 s on 8 vCPUs (AMD EPYC 9755).", "the phases, bands and saddle relaxed again in r²SCAN, in our DFT code, with steps from PET-MAD (96 atoms): 1,939 s on 8 vCPUs (AMD EPYC 9755).", "tighter r²SCAN relaxations of the phases in our DFT code (96 atoms): 425 s on 8 vCPUs (AMD EPYC 9755).", "r²SCAN single points in our DFT code, with a search for lower electronic states (96 atoms): 760 s on 8 vCPUs (AMD EPYC 9755).", "the phases, bands and saddle relaxed again in PBEsol, in our DFT code, with steps from PET-MAD (96 atoms): 1,420 s on 8 vCPUs (AMD EPYC 9755).", "tighter PBEsol relaxations of the phases in our DFT code (96 atoms): 328 s on 8 vCPUs (AMD EPYC 9755).", "PBEsol single points in our DFT code, with a search for lower electronic states (96 atoms): 241 s on 8 vCPUs (AMD EPYC 9755).", "the phases, bands and saddle relaxed again in LDA, in our DFT code, with steps from PET-MAD (96 atoms): 3,492 s on 8 vCPUs (AMD EPYC 9755).", "tighter LDA relaxations of the phases in our DFT code (96 atoms): 194 s on 8 vCPUs (AMD EPYC 9755).", "LDA single points in our DFT code, with a search for lower electronic states (96 atoms): 168 s on 8 vCPUs (AMD EPYC 9755).", "HSE06 single points in our DFT code, with a search for lower electronic states, 3 runs (96 atoms): 21 to 76 s each on one H100.", "r²SCAN+rVV10 single points in our DFT code, with a search for lower electronic states (96 atoms): 242 s on 8 vCPUs (AMD EPYC 9755)."]}